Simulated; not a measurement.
{"formula": "In2Pu2Br7", "space_group": "Cmmm", "property": "band gap", "method": {"name": "HSE06, without phonons or spin–orbit coupling", "program": "dft"}, "notes": ["HSE06 exaggerates a metal's splitting of the spins, and can make a half-metal of one that really has no such gap, or no moments.", "The calculation keeps the crystal's symmetry, so it could miss a gap that needs orbitals or charges to order, or atoms to pair.", "The remaining notes are on the crystal's structure and ground state.", "A partly filled 5f shell has several states in r²SCAN, and a calculation can end in one that is up to 0.1 eV per atom above the lowest, with another gap and another ranking of the magnetic orders. In our tests, r²SCAN's volumes for metals with moments on plutonium ran from 6% too small to 10% too large.", "The ground state's moments on plutonium are the spins alone, without the orbital moments that spin–orbit coupling brings. The real moments on plutonium, and their order, may be quite different, and in many such metals they vanish.", "DFT can miss strong correlation in the 5f bands of plutonium, so the real states at the Fermi level may be quite different.", "Without a U, r²SCAN+rVV10 can turn an insulating oxide or halide with moments into a metal.", "r²SCAN+rVV10 can give a metal moments that are too large, or that the real one lacks, and can choose the wrong order."], "caution": "Some of these results are doubtful; see the notes after them.", "structure": {"cell": {"a": 9.033, "b": 11.093, "c": 7.41}, "sites": [["In", "4g", 0.2845, 0, 0], ["Pu", "4j", 0, 0.222, 0.5], ["Br", "2c", 0.5, 0, 0.5], ["Br", "4k", 0, 0, 0.2571], ["Br", "8m", 0.25, 0.25, 0.2439]], "relaxed_in": "r²SCAN+rVV10", "starting_structure": "a calculated one from the Alexandria database"}, "values": {"band_gap_eV": 0.0, "gap_of_one_spin_eV": 3.43}, "ground_state": {"method": "r²SCAN+rVV10", "program": "dft", "energy_above_hull_meV_per_atom": 64, "band_gap_eV": 0.0, "band_gap_with_spin_orbit_eV": 0.0, "magnetic_order": "ferromagnetic", "kind_of_order_is_decided_in_this_method": false}, "notes_on_the_results": {"notes": ["The bands touch, cross or nearly do, so any gap is under 0.05 eV.", "The band edges aren't followed once the gap has closed, so how far the bands overlap or have crossed is unknown.", "It is a half-metal in HSE06: the minority spin has a gap of 3.43 eV, with the Fermi level about 2.6 eV above the gap's lower edge.", "In r²SCAN+rVV10 it is a half-metal too.", "The remaining notes are on the crystal's structure and ground state.", "The crystal's relaxation moved far from the starting structure.", "The crystal's relaxation began in space group C2/m with 11 atoms in the primitive cell, and ended within 0.03 Å of the higher symmetry of space group Cmmm.", "The magnetic order is undecided, since the lowest states are too close to rank with confidence."], "on_the_method": {"known_error": "In our tests HSE06 and r²SCAN disagreed on which magnets are half-metals, as on Co₂MnSi and Co₂FeSi, and we have no test of one spin's gap against measurement."}}, "run_times": {"this_property": ["HSE06 single point with band energies (11 atoms, 45 k-points, bands at 10 k-points, spin-polarised): 6.3 min on 16 vCPUs (AMD EPYC).", "HSE06 single point with band energies (11 atoms, 45 k-points, bands at 10 k-points, spin-polarised): 37 min on 32 vCPUs (Intel Xeon).", "PBEsol+U single point, 3 runs (11 atoms, 8 k-points, spin-polarised): 20 to 23 s each on 4 vCPUs (Intel Xeon), summing to 65 s.", "PBEsol+U search for the lowest filling of the orbitals (11 atoms, 8 k-points, spin-polarised, light settings): 2.4 min on 4 vCPUs (Intel Xeon).", "Together these used 22 vCPU-hours."]}}